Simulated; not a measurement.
{"formula": "MgBeSi2P4", "space_group": "I-4", "property": "Raman spectrum", "method": {"name": "harmonic modes at Γ, from force constants, Born charges and Raman tensors by perturbation theory in r²SCAN, with Placzek's formula for a powder's areas at 532 nm and 300 K, off resonance", "program": "The DFT code, with our own scripts for the modes, their symmetries and their areas", "known_error": "In our tests on 40 insulators, half of 110 measured Raman lines were met within 1.4%, and nine in ten within 7%; the line of largest area was the one that is measured strongest in 8 of 10 crystals (whose spectra we took from memory), and no efficiency was set against a measured one."}, "notes": ["Strongest means of largest area. Widths aren't calculated, and a narrow line may stand taller.", "Only a few kinds of bond are examined in naming a mode's motion, so it may also stretch others.", "The remaining notes are on the crystal's structure and ground state.", "The gap in r²SCAN is typically 20 to 30% too narrow, by our tests."], "caution": "Some of these results are doubtful; see the notes after them.", "values": {"lines_allowed_by_symmetry": 15, "strongest_line_cm-1": 311, "strongest_line_percent_of_area": 28, "strongest_line_efficiency_1e-9_per_cm_per_sr": 950, "total_efficiency_1e-9_per_cm_per_sr": 3400, "lines": [{"frequency_cm-1": 151, "symmetry": "E", "area_percent_of_strongest": 26, "kinetic_energy_and_motion": "P 57%, Mg 26%"}, {"frequency_cm-1": 185, "symmetry": "B", "area_percent_of_strongest": 13, "kinetic_energy_and_motion": "Mg 44%, P 36%, Si 20%"}, {"frequency_cm-1": 229, "symmetry": "E", "area_percent_of_strongest": 95, "kinetic_energy_and_motion": "P 56%, Si 37%"}, {"frequency_cm-1": 239, "symmetry": "B", "area_percent_of_strongest": 34, "kinetic_energy_and_motion": "P 51%, Si 33%, Be 17%"}, {"frequency_cm-1": 311, "symmetry": "A", "area_percent_of_strongest": 100, "kinetic_energy_and_motion": "P 100%"}, {"frequency_cm-1": 333, "symmetry": "A", "area_percent_of_strongest": "<1", "kinetic_energy_and_motion": "P 100%"}, {"frequency_cm-1": 376, "symmetry": "E", "area_percent_of_strongest": 14, "kinetic_energy_and_motion": "Mg 54%, P 31%"}, {"frequency_cm-1": 382, "symmetry": "A", "area_percent_of_strongest": 8, "kinetic_energy_and_motion": "P 100%; stretches Si–P"}, {"frequency_cm-1": 411, "symmetry": "B", "area_percent_of_strongest": 2, "kinetic_energy_and_motion": "P 45%, Mg 43%"}, {"frequency_cm-1": 430, "symmetry": "B", "area_percent_of_strongest": 6, "kinetic_energy_and_motion": "P 54%, Si 40%; stretches Si–P"}, {"frequency_cm-1": 445, "symmetry": "E", "area_percent_of_strongest": 3, "kinetic_energy_and_motion": "Si 54%, P 32%; stretches Si–P"}, {"frequency_cm-1": 461, "symmetry": "E", "area_percent_of_strongest": 23, "kinetic_energy_and_motion": "Be 37%, P 33%, Si 30%; stretches Si–P and Be–P"}, {"frequency_cm-1": 485, "symmetry": "B", "area_percent_of_strongest": 1, "kinetic_energy_and_motion": "Si 56%, P 33%; stretches Si–P"}, {"frequency_cm-1": 496, "symmetry": "E", "area_percent_of_strongest": 18, "kinetic_energy_and_motion": "Be 36%, P 34%, Si 30%; stretches Si–P and Be–P"}, {"frequency_cm-1": 519, "symmetry": "B", "area_percent_of_strongest": 12, "kinetic_energy_and_motion": "Be 62%, P 24%; stretches Be–P"}], "optical_modes_by_where_symmetry_allows_them": {"Raman": "3A", "Raman and infrared": "6B + 6E"}, "mean_electronic_permittivity": 8.33}, "structure": {"cell": {"a": 5.368, "c": 10.417}, "sites": [["Mg", "2a", 0, 0, 0], ["Be", "2c", 0, 0.5, 0.25], ["Si", "2b", 0, 0, 0.5], ["Si", "2d", 0, 0.5, 0.75], ["P", "8g", 0.2288, 0.2354, 0.3657]], "relaxed_in": "r²SCAN", "starting_structure": "a calculated one from the Open Quantum Materials Database"}, "ground_state": {"method": "r²SCAN", "program": "dft", "energy_above_hull_meV_per_atom": 54, "magnetic_order": "none"}, "notes_on_the_results": {"notes": ["The line at 229 cm⁻¹ is 95% as strong as the strongest, so a small error could make them change places.", "In the vibration at 311 cm⁻¹, with the largest move of an atom taken as 0.1 Å, the first-order changes of length include +0.09 Å for Be–P (2.23 Å long), −0.06 to −0.01 Å for Si–P (2.25 to 2.27 Å long, and changing most at 2.27) and −0.04 Å for Mg–P (2.47 Å long).", "For the three strongest lines, the sites with at least 15% of the kinetic energy are: P (100%) in the A line at 311 cm⁻¹; P (56%) and Si1 (26%) in the E line at 229 cm⁻¹; P (51%), Si2 (32%) and Be (17%) in the B line at 239 cm⁻¹. An element's sites are numbered in the structure's order.", "With a least direct gap of only 1.57 eV in r²SCAN, the Raman strengths are rough, and in our test a gap of 1.2 eV gave ZnO the wrong strongest line. They grow fast as a gap narrows, so any error in the gap shows in them, and a laser of 2.33 eV that is near the real gap, or above it, gives other strengths, by resonance.", "Polar modes are given at their transverse frequencies, with only the Raman area that is scattered within about 15 cm⁻¹ of those. Their longitudinal and oblique waves scatter at other frequencies, up to 543 cm⁻¹, and are left out of the lines, the total and the shares.", "A separate calculation of its harmonic spectrum, by frozen waves, found no imaginary mode at its own wavevectors."]}, "run_times": {"this_property": ["r²SCAN DFPT Γ-point phonons, permittivity and Born charges with their ground state (8 atoms, 5×5×5 k-mesh, further k-points of its own for the field's response): 52 s on 4 vCPUs (Intel Xeon 6975P-C).", "r²SCAN DFPT Raman tensors and χ⁽²⁾ with their ground state (8 atoms, 5×5×5 k-mesh, 7×7×7 k-mesh for the density and further k-points of its own for the field's response): 76 s on 16 vCPUs (AMD EPYC).", "Together these used 24 vCPU-minutes."]}}